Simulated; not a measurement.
{"formula": "MgZr5In6", "space_group": "C2/m", "property": "electric field gradients and quadrupole couplings", "method": {"name": "r²SCAN", "program": "dft", "known_error": "In our tests on 74 crystals, 83 quadrupole couplings of various elements lay typically 10% from the measured ones, and within 25% four times in five, though small ones can be far off."}, "notes": ["The gradients are for atoms at rest. Vzz is the tensor's principal value of largest size. A coupling is the size of eQVzz/h, for the isotope's tabulated quadrupole moment Q (Stone, IAEA, INDC(NDS)-0833, 2021). A site's number counts its element's sites in the structure's order.", "Spin–orbit coupling is left out, which can move the gradients at and beside In. In our tests it moved some heavy elements' by next to nothing, and Bi's in Bi₂Se₃ by over half."], "caution": "Some of these results are doubtful; see the notes after them.", "values": {"sites": {"Mg": {"Vzz_1e21_V_per_m2": 1.23, "asymmetry": 0.28, "isotope": "25Mg", "quadrupole_coupling_size_MHz": 5.92, "highest_NQR_line_MHz": 1.75}, "Zr1": {"Vzz_1e21_V_per_m2": -5.48, "asymmetry": 0.19, "isotope": "91Zr", "quadrupole_coupling_size_MHz": 23.3, "highest_NQR_line_MHz": 6.94}, "Zr2": {"Vzz_1e21_V_per_m2": -3.69, "asymmetry": 0.82, "isotope": "91Zr", "quadrupole_coupling_size_MHz": 15.7, "highest_NQR_line_MHz": 4.27}, "Zr3": {"Vzz_1e21_V_per_m2": 5.56, "asymmetry": 0.25, "isotope": "91Zr", "quadrupole_coupling_size_MHz": 23.7, "highest_NQR_line_MHz": 7.02}, "In1": {"Vzz_1e21_V_per_m2": -14.0, "asymmetry": 0.03, "Vzz_axis": "at 78° to its shortest bond (to In)", "isotope": "115In", "quadrupole_coupling_size_MHz": 262, "highest_NQR_line_MHz": 43.6}, "In2": {"Vzz_1e21_V_per_m2": -13.6, "asymmetry": 0.38, "Vzz_axis": "at 44° to its shortest bond (to Zr)", "isotope": "115In", "quadrupole_coupling_size_MHz": 253, "highest_NQR_line_MHz": 41.7}}}, "structure": {"cell": {"a": 15.319, "b": 6.277, "c": 5.452, "beta": 89.81}, "sites": [["Mg", "2a", 0, 0, 0], ["Zr", "2b", 0, 0.5, 0], ["Zr", "4i", 0.1648, 0, 0.3161], ["Zr", "4i", 0.3318, 0, 0.6672], ["In", "4h", 0, 0.2488, 0.5], ["In", "8j", 0.1654, 0.249, 0.8285]], "relaxed_in": "r²SCAN", "starting_structure": "a calculated one from the Alexandria database"}, "ground_state": {"method": "r²SCAN", "program": "dft", "energy_above_hull_meV_per_atom": 25, "magnetic_order": "none"}, "notes_on_the_results": {"notes": ["By Löwdin's projections, In1's p orbital along the axis of Vzz holds 1.00 electrons, and the two across it 0.75 each on average; In2's p orbital along the axis of Vzz holds 0.98 electrons, and the two across it 0.73 each on average. These counts move charge from anions to cations, so they compare only between sites with like neighbours, and to about 0.03 electron. In our tests such counts followed large changes of a gradient, but not always those of about 10%.", "At Mg, Zr1, Zr2 and Zr3, a coarser mesh of k-points may change the gradient by up to a quarter, or by 0.04 × 10²¹ V/m² where it is small.", "Where the asymmetry is near 1, Vzz's sign and axis say little."]}, "run_times": {"this_property": ["r²SCAN single point with electric field gradients, 2 runs (12 atoms): 13 s (336 k-points) and 24 s (720 k-points) on 16 vCPUs (AMD EPYC).", "r²SCAN single point (12 atoms, 336 k-points): 19 s on 16 vCPUs (AMD EPYC).", "Together these used 15 vCPU-minutes."]}}